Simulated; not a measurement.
{"formula": "Cu2HgSnTe4", "space_group": "I-42m", "property": "point defect", "of": {"defect": "Hg vacancy"}, "method": {"name": "r²SCAN+rVV10 supercell at one k-point, searched from several starting structures in PBEsol, corrected for its size, and set against HSE06's band edges", "program": "VASP 6.6.1, with our DFT code for the band edges and the permittivity, and pydefect 0.10.1 for the correction", "known_error": "This sort of defect wasn't checked systematically, but donors' levels deeper than 0.1 eV were 0.4 eV from measured ones on average, and anion vacancies' 0.6 eV; formation energies were 0.5 eV off for Schottky and Frenkel pairs, nearly all in halides, and a like calculation of neutral oxygen vacancies was 0.8 eV off; those tests had no host whose gap r²SCAN closes."}, "notes": ["Charges from +2 to −2 were calculated, in a supercell of 48 atoms whose images lie 11.6 Å apart. There, at one mean-value k-point, away from Γ, VASP relaxed ten defect structures with PBEsol, and then, with r²SCAN+rVV10, the best at each charge that the defect held. A relaxation stops, often at its first step in the second functional, once it is predicted to gain under 4 meV more in the first or 8 meV in the second, and that gain is counted. One that runs out of steps may have up to 50 meV left. The size correction (after Kumagai and Oba) uses a static permittivity of 13.0 to 14.7 by axis, from our DFT code's perturbation theory with r²SCAN. That functional gives this crystal next to no gap, so the permittivity is a rough one, from a coarse k-mesh that avoids the points of high symmetry, and with the response to a field in HSE06.", "At a charge of 0 or above, the vacancy's holes can bond the anions around it in many ways. So further starting structures brought those anions together, or moved one towards the empty site. The most promising new structures, if any, were also relaxed in r²SCAN+rVV10, and count where it finds them clearly lower. A still lower one isn't ruled out.", "The remaining notes are on the crystal's structure and ground state.", "r²SCAN+rVV10 puts Cu's and Ag's filled d levels too high, so such a compound's gap is typically 0.6 to 1.1 eV too narrow, and can close."], "caution": "Some of these results are doubtful; see the notes after them.", "values": {"host_band_gap_eV": 0.39, "stable_charges": [0, -1, -2], "further_charges_may_be_stable": true, "transition_levels": [{"charges": "0/-1", "above_valence_band_eV": 0.03, "below_conduction_band_eV": 0.36, "kind": "shallow acceptor"}, {"charges": "-1/-2", "above_valence_band_eV": 0.1, "below_conduction_band_eV": 0.29, "kind": "shallow acceptor"}], "formation_energy_with_fermi_level_at_valence_band_top_eV": {"0": 1.22, "-1": 1.25, "-2": 1.35}, "formation_energy_with_fermi_level_in_mid_gap_eV": 0.96, "growth_for_these_energies": {"favours_the_defect": "most", "chemical_potentials_from_elements_at_0_K_eV": {"Hg": -0.25}, "in_equilibrium_with": ["solid HgTe from the Materials Project", "solid SnTe from the Materials Project", "solid Sn₄Te₅ (structure by analogy)"]}, "opposite_growth": {"chemical_potentials_from_elements_at_0_K_eV": {"Hg": -0.1}, "in_equilibrium_with": ["elemental Cu", "solid HgTe from the Materials Project", "solid SnTe from the Materials Project", "solid Cu₅Sn₂Te₇ from the Materials Project"], "adds_to_formation_energy_eV": 0.15}}, "structure": {"cell": {"a": 6.22, "c": 12.295}, "sites": [["Cu", "4d", 0, 0.5, 0.25], ["Hg", "2a", 0, 0, 0], ["Sn", "2b", 0, 0, 0.5], ["Te", "8i", 0.2476, 0.2476, 0.3574]], "relaxed_in": "r²SCAN+rVV10", "starting_structure": "a calculated one from the Materials Project"}, "ground_state": {"method": "r²SCAN+rVV10", "program": "our DFT code", "energy_above_hull_meV_per_atom": 2, "magnetic_order": "none"}, "notes_on_the_results": {"notes": ["Aligned by the mean electrostatic potential, HSE06's valence-band top lies 0.36 eV below r²SCAN+rVV10's, and its conduction-band bottom 0.12 eV above r²SCAN+rVV10's, whose bands overlap by 0.10 eV with the supercell's settings. Since its bands meet or nearly do, r²SCAN+rVV10's edges needn't be the same states as HSE06's, so whatever rests on them is rough. Spin–orbit coupling is left out, and may narrow that gap by up to a few tenths of an eV. Unless it is said below, a deep level stays put while those edges move, so its depth changes by that edge's shift.", "The level (0/−1) is shallow: no deeper state of its hole was found by a search that began in PBEsol, and a hydrogen-like model with a calculated band mass of 0.36 free-electron masses binds it by roughly 0.025 eV. The level (−1/−2) is shallow: no deeper state of its hole was found by a search that began in PBEsol, and a hydrogen-like model with a calculated band mass of 0.36 free-electron masses binds it by roughly 0.098 eV.", "At a charge of −2, its 4 nearest Te (at first 2.83 Å away) move about 0.25 Å inwards.", "These energies put the crystal 2 meV per atom above its competing phases of other formulas, which is within the functional's error, so it is taken as level with them, which narrows the chemical potentials' range or fixes them.", "With the Fermi level at the conduction-band bottom, Cu on Hg's site and a distant vacancy of Cu together cost 0.6 eV less, so there this vacancy may turn into such a pair.", "With so narrow a gap in r²SCAN the bands are far from parabolic, so the band mass is rough, and so is a shallow level's depth."]}, "run_times": {"this_property": ["Our DFT code, r²SCAN single point, 2 runs (8 atoms): 10 s (36 k-points) and 32 s (392 k-points) on 4 vCPUs (Intel Xeon).", "Our DFT code, r²SCAN single point with band energies, 2 runs (8 atoms, 200 k-points): 13 s (bands at 100 k-points) and 20 s (bands at 301 k-points) on 16 vCPUs (AMD EPYC).", "Our DFT code, r²SCAN single point with band energies, 2 runs (8 atoms): 13 s (75 k-points, bands at 4 k-points) and 23 s (200 k-points, bands at 7 k-points) on 4 vCPUs (Intel Xeon).", "Our DFT code, HSE06 single point with band energies, 2 runs (8 atoms, 75 k-points): 35 s (bands at 1 k-point) and 80 s (bands at 3 k-points) on 16 vCPUs (AMD EPYC).", "Our DFT code, HSE06 single point (8 atoms, 75 k-points): 46 s on 16 vCPUs (AMD EPYC).", "Our DFT code, r²SCAN DFPT permittivity and Born charges with their ground state, stopped by an error (8 atoms, 32 k-points): 15 s on 16 vCPUs (AMD EPYC).", "Our DFT code, HSE06 DFPT permittivity and Born charges with their ground state (8 atoms, 32 k-points): 32 min on 16 vCPUs (AMD EPYC).", "Our DFT code, r²SCAN DFPT Γ-point phonons with their ground state (8 atoms, 32 k-points): 43 min on 4 vCPUs (Intel Xeon).", "pydefect, finite-size charge corrections, 5 runs: 2 to 3 s each on 4 vCPUs (AMD EPYC), summing to 12 s.", "Its runs, timed or not, include those on the perfect crystal, and any on an element, but not those behind its hull of competing phases."]}}